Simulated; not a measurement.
{"formula": "Ca3La2UP6", "space_group": "C2/m", "property": "spin–orbit splittings at the band edges", "method": {"name": "r²SCAN with spin–orbit coupling", "program": "dft", "known_error": "In our tests on 11 semiconductors with no atom heavier than tellurium, r²SCAN's split-off energies were typically 5% under the measured ones (in Carrier and Wei, arXiv:cond-mat/0403409), while its gaps are usually too narrow, and its spin splittings have had only one test against measurement (Sakano et al., arXiv:1205.3005)."}, "notes": ["The bands, and so the gap, were made self-consistent with spin–orbit coupling, with no atom moved.", "The crystal has an inversion, which with time reversal keeps every level twofold, so no band's spins are split.", "Coordinates of k are in the reciprocal axes of the conventional cell."], "caution": "The crystal's structure or ground state is in some doubt; see the notes after the results.", "structure": {"cell": {"a": 7.234, "b": 12.512, "c": 7.079, "beta": 110.09}, "sites": [["Ca", "2a", 0, 0, 0], ["Ca", "4g", 0, 0.3302, 0], ["La", "4h", 0, 0.1664, 0.5], ["U", "2d", 0, 0.5, 0.5], ["P", "4i", 0.2739, 0, 0.7311], ["P", "8j", 0.2321, 0.3466, 0.7368]], "relaxed_in": "r²SCAN+rVV10", "starting_structure": "a calculated one from the Alexandria database"}, "values": {"r²SCAN_gap_without_the_coupling_eV": 0.71, "r²SCAN_gap_with_the_coupling_eV": 0.64, "valence_top_at": "zone-boundary point k = (0, 1, 0.5)", "conduction_bottom_at": "zone-boundary point k = (0, 0, 0.5)", "valence_spin_splitting_meV": 0, "valence_spin_splitting_coefficient_α_eV_Å": 0, "conduction_spin_splitting_meV": 0, "conduction_spin_splitting_coefficient_α_eV_Å": 0}, "ground_state": {"method": "r²SCAN+rVV10", "program": "dft", "energy_above_hull_meV_per_atom": 51, "magnetic_order": "none"}, "notes_on_the_results": {"notes": ["Without the coupling, neither edge is a threefold level that lies clear of the other bands, so no split-off energy is given.", "The remaining notes are on the crystal's structure and ground state.", "At its size, the gap in r²SCAN+rVV10 is typically 20 to 40% too narrow, by our tests, and can be under half the real one."]}, "run_times": {"this_property": ["r²SCAN single point, 2 runs (12 atoms): 11 s (36 k-points) and 25 s (150 k-points) on 4 vCPUs.", "r²SCAN single point with band energies, 2 runs (12 atoms, 100 k-points): 6 s (bands at 33 k-points) and 18 s (bands at 152 k-points) on 16 vCPUs.", "r²SCAN single point with band energies (12 atoms, 100 k-points, bands at 21 k-points): 18 s on 4 vCPUs (AMD EPYC).", "r²SCAN+SOC single point with band energies (12 atoms, 60 k-points, with a search for the band edges over many further k-points): 23 s on 16 vCPUs (AMD EPYC).", "Together these used 16 vCPU-minutes."]}}